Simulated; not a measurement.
{"subject": "a clean grain boundary", "material": "W (bcc)", "boundary": "Σ43 (556)[1-10] symmetric tilt boundary", "method": "Plane-wave PAW DFT in our DFT code, at 0 K, without vibrations or spin–orbit coupling. The cell is a periodic bicrystal of 74 atoms, with two equivalent boundaries about 13 Å apart. r²SCAN relaxed its atoms (to 0.01 eV/Å, from a shaken start in place of the program's test for saddles) and its third vector, with the other two held at r²SCAN's bulk lattice. The boundary's energy is the bicrystal's excess over the perfect crystal, on the same k-points in the plane. The work of separation is the energy to part one boundary into two faces in the same repeat, so it has no plastic work and no larger reconstruction. The faces are as the cut leaves them, and may keep part of the boundary. r²SCAN relaxed the faces on a coarser mesh, and their energy is on the bicrystal's. The values in PBEsol and RPBE are single points on r²SCAN's structures, scaled evenly to each method's own bulk volume. The bicrystal's mesh has 80 k-points, a Gaussian smearing of 0.15 eV is extrapolated to none, and the smooth cutoff's middle is 450 eV in r²SCAN, 450 eV in PBEsol and 450 eV in RPBE. The search for lower electronic states was on for these energies.", "search": "Potentials only proposed the structures. 3,070 trials, many with annealing, varied the grains' slide and the boundary's number of atoms, in repeats of up to 2 coincidence cells. Most ran on the learned potential NEP89, and the learned potential PET-MAD ranked the best. The first two searches, which were independent, ended on the same energy. r²SCAN relaxed 5 candidates, and this is the lowest that ended soundly, or the simplest within 0.003 J/m² plus 0.7% of it. The cut is the weakest that the potential found among 62 flat and wavy ones, with the two weakest compared in r²SCAN.", "lab_check": "This sort missed its lab check, of clean boundaries in metals. The median of three of our higher-energy boundaries stood for a polycrystal. The energies were measured hot, and ours are at 0 K. Works of separation are unchecked.", "our_tests": "These are of samples from all our crystals. Of 62 boundaries searched again, about three times as long and from other seeds, 4 fell by 3 to 5% in energy and no other by over 1%. In 30, grains 1.7 times as thick changed the energy by 1.3% on average (at most 6.5%), and the excess volume by 0.03 Å (10% of its mean). Relaxing 13 again, with no symmetry and the program's own tolerances and test for saddles, left 12 within 0.5%, while one grain of the other transformed. On six, VASP's r²SCAN was within 3% of our DFT code's in the work of separation, and in the energy within 4%, or 0.003 J/m² for a twin of 0.02.", "geometry": {"relation": "The upper grain is the lower one turned by 180° about the boundary's normal.", "disorientation_deg": 60.8, "lower_grain's_directions": {"x": "[1-10]", "y": "[33-5]"}, "r²SCAN_lattice_constants_A": [3.169, 3.169, 3.169], "in_series": ["symmetric tilt about [1-10], at 99.4° (the tilt angle, which is 0° on (001))"]}, "boundary_energy_J_m2": {"r²SCAN": 2.676, "PBEsol": 2.554, "RPBE": 2.372}, "work_of_separation_J_m2": {"r²SCAN": 5.1, "PBEsol": 5.33, "RPBE": 4.44}, "agreement": "The methods agree on the sign of the boundary's energy, and span 11% of r²SCAN's value. The methods agree on the sign of the work of separation, and span 17% of r²SCAN's value.", "r²SCAN_form": {"about": "A bond joins atoms within 3.83 Å. An atom is disturbed if its nearest shells, of twelve or more atoms, lie, as a root mean square, over a tenth of the shortest bond from their places in either grain. A hole's radius is the distance from its middle to the nearest nucleus. Counts are for one boundary.", "excess_volume_A3_per_A2": 0.3, "repeat_in_coincidence_cells": 1, "repeat's_area_A2": 46.6, "the_boundary's_plane_is": "no mirror or glide plane", "disturbed_atoms_per_nm2": 30.1, "net_bonds_missing_per_nm2": 17.2, "bonds_cut_in_separation_per_nm2": 51.5, "shortest_distances_A": {"bicrystal": {"W–W": 2.45}, "bulk": {"W–W": 2.74}}, "roomiest_hole's_radius_A": {"bicrystal": 2.18, "bulk": 1.77}}, "r²SCAN_sites": {"about": "The 12 most disturbed of the boundary's unlike sites, and then the bulk's.", "columns": ["element", "height_over_the_boundary_A", "in_each_repeat", "bonds", "shortest_bond_A", "mean_bond_A", "voronoi_volume_A3", "bader_charge_e"], "rows": [["W", 0.24, 1, 11, 2.45, 2.8, 15.6, -0.24], ["W", 1.6, 1, 11, 2.45, 2.8, 15.6, -0.23], ["W", -0.84, 1, 12, 2.45, 2.88, 15.5, -0.24], ["W", 0.37, 1, 13, 2.68, 2.94, 17.2, 0.05], ["W", -2.18, 1, 12, 2.45, 2.86, 15.6, -0.18], ["W", 0.41, 1, 15, 2.71, 3.09, 18.8, 0.18], ["W", -0.97, 1, 13, 2.69, 2.95, 17.4, 0.03], ["W", -1.12, 1, 14, 2.69, 3.03, 18.4, 0.15], ["W", 0.97, 1, 13, 2.68, 2.97, 17.6, 0.03], ["W", 1.74, 1, 13, 2.67, 2.91, 16.4, -0.02], ["W", 2.41, 1, 13, 2.67, 2.95, 17.2, 0.03], ["W", -1.62, 1, 13, 2.68, 2.96, 17.5, 0.04], ["W", "bulk", null, 14, 2.74, 2.93, 15.9, 0.0]]}, "r²SCAN_other_forms": [{"repeat_in_coincidence_cells": 2, "boundary_energy_J_m2": 2.724, "excess_volume_A3_per_A2": 0.31}, {"repeat_in_coincidence_cells": 1, "boundary_energy_J_m2": 2.772, "excess_volume_A3_per_A2": 0.28}], "r²SCAN_structure": {"about": "The relaxed bicrystal, in Cartesian Å. One boundary lies at z = 12.95, and the other at about 0.", "cell": [[4.482, 0.0, 0.0], [0.0, 10.39, 0.0], [0.0, 0.0, 25.895]], "atoms": ["W 0.00 4.59 0.24", "W 2.24 0.70 0.37", "W 0.00 7.30 0.41", "W 2.24 3.31 0.97", "W 0.00 9.80 1.60", "W 2.24 6.00 1.74", "W 0.00 2.10 2.00", "W 2.24 8.58 2.41", "W 0.00 4.76 2.78", "W 2.24 0.90 3.09", "W 0.00 7.40 3.42", "W 2.24 3.53 3.75", "W 0.00 10.07 4.17", "W 2.24 6.20 4.45", "W 0.00 2.34 4.78", "W 2.24 8.85 5.14", "W 0.00 4.99 5.47", "W 2.24 1.13 5.82", "W 0.00 7.65 6.17", "W 2.24 3.78 6.50", "W 0.00 10.30 6.86", "W 2.24 6.45 7.20", "W 0.00 2.57 7.53", "W 2.24 9.10 7.90", "W 0.00 5.23 8.17", "W 2.24 1.37 8.57", "W 0.00 7.88 8.93", "W 2.24 4.02 9.23", "W 0.00 0.15 9.56", "W 2.24 6.71 9.95", "W 0.00 2.81 10.28", "W 2.24 9.31 10.63", "W 0.00 5.43 10.77", "W 2.24 1.68 11.33", "W 0.00 8.14 11.83", "W 2.24 4.30 11.98", "W 0.00 0.43 12.11", "W 0.00 5.80 13.19", "W 2.24 9.69 13.31", "W 0.00 3.09 13.36", "W 2.24 7.08 13.92", "W 0.00 0.59 14.55", "W 2.24 4.39 14.69", "W 0.00 8.29 14.94", "W 2.24 1.81 15.36", "W 0.00 5.63 15.73", "W 2.24 9.49 16.04", "W 0.00 2.99 16.37", "W 2.24 6.86 16.69", "W 0.00 0.32 17.12", "W 2.24 4.19 17.40", "W 0.00 8.05 17.73", "W 2.24 1.54 18.09", "W 0.00 5.40 18.42", "W 2.24 9.26 18.77", "W 0.00 2.74 19.12", "W 2.24 6.61 19.45", "W 0.00 0.09 19.80", "W 2.24 3.94 20.14", "W 0.00 7.82 20.48", "W 2.24 1.29 20.85", "W 0.00 5.16 21.12", "W 2.24 9.02 21.52", "W 0.00 2.51 21.88", "W 2.24 6.37 22.18", "W 0.00 10.24 22.51", "W 2.24 3.68 22.89", "W 0.00 7.58 23.22", "W 2.24 1.08 23.58", "W 0.00 4.96 23.71", "W 2.24 8.71 24.28", "W 0.00 2.25 24.78", "W 2.24 6.09 24.93", "W 0.00 9.96 25.05"]}, "run_times": ["search for the boundary's low forms, on the learned potential NEP89 (in LAMMPS) and the learned potential PET-MAD, 2 runs: 769 to 785 s each on 16 vCPUs (AMD EPYC).", "r²SCAN relaxation of the bulk, in our DFT code (1 atoms): 18 s on 16 vCPUs (AMD EPYC).", "r²SCAN relaxation of one form of the boundary, with single points of it and of the perfect crystal, in our DFT code, 4 runs (74 to 76 atoms): 260 to 429 s each on 16 vCPUs (AMD EPYC, Intel Xeon).", "r²SCAN relaxation of one form of the boundary, with single points of it and of the perfect crystal, in our DFT code (148 atoms): 405 s on 32 vCPUs (Intel Xeon).", "r²SCAN single points of the bicrystal and the perfect crystal, in our DFT code, 2 runs (74 atoms): 1,199 to 1,966 s each on 16 vCPUs (AMD EPYC).", "search for the weakest cut, on the learned potential PET-MAD (74 atoms): 65 s on 16 vCPUs (AMD EPYC).", "r²SCAN relaxation and single point of the cleaved cell, in our DFT code, 2 runs (74 atoms): 1,241 to 1,686 s each on 16 vCPUs (AMD EPYC).", "PBEsol relaxation of the bulk, in our DFT code (1 atoms): 13 s on 16 vCPUs (AMD EPYC).", "PBEsol single points of the bicrystal and the perfect crystal, in our DFT code (74 atoms): 616 s on 16 vCPUs (AMD EPYC).", "PBEsol single point of the cleaved cell, in our DFT code (74 atoms): 459 s on 16 vCPUs (Intel Xeon).", "RPBE relaxation of the bulk, in our DFT code (1 atoms): 14 s on 16 vCPUs (AMD EPYC).", "RPBE single points of the bicrystal and the perfect crystal, in our DFT code (74 atoms): 656 s on 16 vCPUs (AMD EPYC).", "RPBE single point of the cleaved cell, in our DFT code (74 atoms): 377 s on 16 vCPUs (AMD EPYC).", "r²SCAN single points of the bicrystal and the perfect crystal, in our DFT code (148 atoms): 1,337 s on 32 vCPUs (AMD EPYC)."]}